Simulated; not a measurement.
{"formula": "MoRu", "space_group": "C2/m", "property": "electric field gradients and quadrupole couplings", "method": {"name": "r²SCAN", "program": "dft", "known_error": "In our tests on 74 crystals, 83 quadrupole couplings of various elements lay typically 10% from the measured ones, and within 25% four times in five, though small ones can be far off."}, "notes": ["The gradients are for atoms at rest. Vzz is the tensor's principal value of largest size. A coupling is the size of eQVzz/h, for the isotope's tabulated quadrupole moment Q (Stone, IAEA, INDC(NDS)-0833, 2021)."], "caution": "Some of these results are doubtful; see the notes after them.", "structure": {"cell": {"a": 10.087, "b": 2.747, "c": 4.757, "beta": 117.86}, "sites": [["Mo", "4i", 0.1141, 0, 0.2798], ["Ru", "4i", 0.3686, 0, 0.2053]], "relaxed_in": "r²SCAN", "starting_structure": "a calculated one from the Alexandria database"}, "values": {"sites": {"Mo": {"Vzz_1e21_V_per_m2": -3.07, "asymmetry": 0.67, "Vzz_axis": "at 28° to its shortest bond (to Mo)", "isotope": "95Mo", "quadrupole_coupling_size_MHz": 1.64, "highest_NQR_line_MHz": 0.457}, "Ru": {"Vzz_1e21_V_per_m2": 2.19, "asymmetry": 0.88, "isotope": "101Ru", "quadrupole_coupling_size_MHz": 24.4, "highest_NQR_line_MHz": 6.57}}}, "ground_state": {"method": "r²SCAN", "program": "dft", "energy_above_hull_meV_per_atom": 93, "magnetic_order": "none"}, "notes_on_the_results": {"notes": ["By Löwdin's projections, Mo's d orbitals hold 5.22 electrons, and dxy + dx²−y² − (dxz + dyz)/2 − dz² is −0.08, with z along the axis of Vzz. These counts move charge from anions to cations, so they compare only between sites with like neighbours, and to about 0.03 electron. A positive imbalance makes Vzz more positive, but uneven p orbitals, which aren't counted, often outweigh it.", "At Ru, a coarser mesh of k-points may change the gradient by up to a quarter, or by 0.04 × 10²¹ V/m² where it is small.", "Where the asymmetry is near 1, Vzz's sign and axis say little."]}, "run_times": {"this_property": ["r²SCAN single point with electric field gradients, 2 runs (4 atoms): 32 s (7,680 k-points) and 68 s (18,432 k-points) on 16 vCPUs (Intel Xeon).", "r²SCAN single point (4 atoms, 3,645 k-points): 22 s on 16 vCPUs (Intel Xeon).", "Together these used 33 vCPU-minutes."]}}